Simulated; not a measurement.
{"formula": "Li2O2", "space_group": "P6_3/mmc", "property": "point defect", "of": {"defect": "interstitial H"}, "method": {"name": "r²SCAN supercell at one k-point, searched from several starting structures in PBEsol, corrected for its size, and set against HSE06's band edges", "program": "VASP 6.6.1, with our DFT code for the band edges and the permittivity, and pydefect 0.10.1 for the correction", "known_error": "This sort of defect wasn't checked systematically, but donors' levels deeper than 0.1 eV were 0.4 eV from measured ones on average, and anion vacancies' 0.6 eV; formation energies were 0.5 eV off for Schottky and Frenkel pairs, nearly all in halides, and a like calculation of neutral oxygen vacancies was 0.8 eV off."}, "notes": ["Charges from +1 to −1 were calculated, in a supercell of 96 atoms whose images lie 9.8 Å apart. There, at one k-point, VASP relaxed ten defect structures with PBEsol, and then, with r²SCAN, the best at each charge that the defect held. A relaxation stops, often at its first step in the second functional, once it is predicted to gain under 4 meV more in the first or 8 meV in the second, and that gain is counted. One that runs out of steps may have up to 50 meV left. The size correction (after Kumagai and Oba) uses a static permittivity of 7.2 to 11.5 by axis.", "The remaining notes are on the crystal's structure and ground state.", "The gap in r²SCAN is typically 20 to 30% too narrow, by our tests."], "caution": "Some of these results are doubtful; see the notes after them.", "structure": {"cell": {"a": 3.112, "c": 7.595}, "sites": [["Li", "2a", 0, 0, 0], ["Li", "2c", "1/3", "2/3", 0.25], ["O", "4f", "1/3", "2/3", 0.6494]], "relaxed_in": "r²SCAN", "starting_structure": "a calculated one from the Materials Project"}, "values": {"host_band_gap_eV": 4.44, "stable_charges": [1, 0, -1], "transition_levels": [{"charges": "+1/0", "above_valence_band_eV": 0.33, "below_conduction_band_eV": 4.11}, {"charges": "0/-1", "above_valence_band_eV": 1.24, "below_conduction_band_eV": 3.2}], "formation_energy_with_fermi_level_at_valence_band_top_eV": {"+1": 1.23, "0": 1.55, "-1": 2.79}, "formation_energy_with_fermi_level_in_mid_gap_eV": 0.57, "growth_for_these_energies": {"chemical_potentials_from_elements_at_0_K_eV": {"H": -1.87}, "in_equilibrium_with": ["solid Li₂O from the Materials Project", "solid LiOH from the Materials Project"]}, "unpaired_electrons": {"+1": 0, "0": 1, "-1": 0}, "capture_of_a_carrier": {"charge_before": 0, "captures": "electron", "zero_phonon_line_eV": 3.2, "relaxation_energy_eV": 1.88, "mean_phonon_energy_meV": null, "huang_rhys_factor": null, "classical_barrier_to_nonradiative_capture_eV": null, "emission_peak_if_radiative_eV": 1.33, "emission_width_at_300_K_eV": 0.85}}, "ground_state": {"method": "r²SCAN", "program": "our DFT code", "energy_above_hull_meV_per_atom": 0, "magnetic_order": "none"}, "notes_on_the_results": {"notes": ["Aligned by the mean electrostatic potential, HSE06's valence-band top lies 0.91 eV below r²SCAN's, and its conduction-band bottom 0.73 eV above r²SCAN's, whose gap is 2.80 eV with the supercell's settings. Unless it is said below, a deep level stays put while those edges move, so its depth changes by that edge's shift.", "At a charge of +1, it has 1 O at 1.05 Å. At a charge of 0, with one unpaired electron and 73% of the atoms' spin on one O, it has 1 O at 0.98 Å. At a charge of −1, it has 2 O at 1.17 Å.", "By these energies the crystal can't form from O₂ at 1000 K and 1 bar (−1.10 eV for O), so the growth that needs the least of that gas is taken, whether or not it is the best. From H₂ gas at 1000 K and 1 bar, whatever else that would form, H⁺ costs 0.07 eV with the Fermi level at the valence-band top.", "At a charge of 0 the defect can capture an electron from the conduction-band bottom, which frees 3.20 eV. The atoms then rearrange, by 2.7 amu^½ Å in mass-weighted distance, and give 1.88 eV to phonons, so the emission peaks at 1.33 eV. Of that relaxation, 0.39 eV is the correction for the cell's size, mostly for the ions' polarisation beyond it. The motion and its forces are only those within the cell. An atom moves by 1.5 Å or more, so that distance is too long if a like site lies nearer. By the forces that set off that motion, the phonons' mean energy is 54 meV, and so the Huang–Rhys factor is 35. That makes the band 0.75 eV wide at half its height in the cold, and 0.85 eV at 300 K. The two states' parabolas cross 0.23 eV up, which is the classical barrier to capture without light. Any error in HSE06's gap passes into these energies. One pair of parabolas doesn't describe so long a move, so the phonons' energy, the Huang–Rhys factor and the barrier can't be trusted. The electron is taken from its band's edge, though by this method it first traps itself in this crystal, by perhaps 1.92 eV, which would lower the zero-phonon line by as much. In our tests in GaN, this method's emission peaks were 0.15 to 0.9 eV too low.", "Steam and hydrogen's other gaseous compounds are counted only as solids at 0 K, so in a crystal that hydrogen reduces easily the true formation energy is higher. With the Fermi level less than 1.65 eV below the conduction-band bottom its energy is below zero, so it would form until it had pushed the Fermi level back.", "The level (+1/0) lies inside r²SCAN's own valence band, and would leave the gap if it moved with that edge to HSE06's. By this method, the last hole at a charge of +1 is bound hardly more deeply, if at all, than one that traps itself in the perfect crystal, which gains 0.83 eV with its self-interaction avoided. So it may belong or pass to the host, and that charge may not be stable. Only a few of its possible places were calculated, so a lower one may have been missed. Only the nearest neighbours are listed, so longer bonds may be left out. HSE06 often makes so wide a gap too narrow, by a few tenths of an eV or, in the widest, by over 2 eV, so levels may lie further from one edge or both than is given, and one just inside the true gap may be missed. The edges' error also passes into the formation energies of charged states, and of those with a shallow or localised carrier."]}, "run_times": {"this_property": ["Our DFT code, r²SCAN single point (8 atoms, 192 k-points): 2 s on 4 vCPUs (AMD EPYC).", "Our DFT code, HSE06 single point with band energies (8 atoms, 192 k-points, bands at 1 k-point): 17 s on 16 vCPUs (AMD EPYC).", "Our DFT code, r²SCAN single point with band energies (8 atoms, 324 k-points, bands at 4 k-points): 4 s on 4 vCPUs (AMD EPYC).", "Our DFT code, r²SCAN DFPT Γ-point phonons, permittivity and Born charges with their ground state (8 atoms, 324 k-points, 400-point k-mesh for the field's response in a reduced basis): 61 s on 16 vCPUs (Intel Xeon).", "pydefect, finite-size charge corrections, 12 runs: 2 to 4 s each on 4 vCPUs (AMD EPYC), summing to 32 s.", "Its runs, timed or not, include those on the perfect crystal, and any on an element, but not those behind its hull of competing phases."]}}